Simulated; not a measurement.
{"film": "amorphous In–Ga–Zn oxide (In:Ga:Zn = 1:1:4)", "defect": "an oxygen vacancy", "method": "Plane-wave PAW DFT in VASP 6.6.1, with the potentials In_d, Ga_d_GW, Zn, O and H, at 450 eV, in a periodic amorphous cell of about 72 metal atoms, made self-consistent at the one k-point (¼, ¼, ¼). Each run begins with a rough one in PBEsol, which in a charged cell gives a BRMIX warning, as it starts from neutral atoms. Every run is a single point at a structure that r²SCAN relaxed in our DFT code, in a cell that a learned potential had quenched. A defect's structure is a minimum from a search about one site. It needn't be the lowest there, nor its charge the stable one. The cell has one defect for about 100 O, and a uniform background cancels any charge. Its O are matched to the perfect film's by the least movement, which also names any vacant site, and a distance from the defect is from the nearest of that site and its H. r²SCAN and LAK are meta-GGAs, and HSE06 is a screened hybrid. A hyperfine coupling, as ESR or ENDOR sees it, is between the cell's one unpaired electron and a nucleus, with the atoms at rest, scalar relativity and no spin–orbit coupling. It has an isotropic (Fermi contact) part and a dipolar one, and its principal values include both. The core's polarisation is included for O, and left out for the metals. The nuclear g-factors are 5.586 for ¹H, −0.758 for ¹⁷O, 1.231 for ¹¹⁵In, 1.344 for ⁶⁹Ga and 0.350 for ⁶⁷Zn, from PySCF's table. An atom's spin is that within its own sphere, so the atoms' spins add up to less than one, and H's small sphere holds only about 37% of a neutral H atom's. The spread is the share of the atoms over which the spin lies, by the participation ratio of their spins' sizes. The pattern's standard deviation is that in field of all the ESR lines together, resolved splittings included, from the couplings of all the cell's In, Ga and H, taken as those isotopes, over all directions, at a g of 2 and in a much greater field. It isn't one line's width, and where one nucleus gives most of it, ESR may see separate lines. In, Ga and Zn count as bonded to O within 2.65, 2.35 and 2.5 Å, and to H within 2.45, 2.2 and 2.25, and H to O within 1.3.", "film's_making": "The film is modelled by 6 cubic, periodic and stoichiometric cells of 156 atoms, with no surface and no hydrogen of their own. A learned potential cooled each from a melt, at 10 K/ps from 1,900 to 700 K, at no pressure. 2 more of this film's cells were dropped for beginning to crystallise. r²SCAN relaxed the cells to zero pressure, though a cube keeps a shear stress of about 1 GPa, and aged them: it put a vacancy (neutral, and +2) or a proton at each O, or a hydride beside each metal atom, relaxed, undid that and relaxed again, and kept any form that was over 0.04 eV lower with no O–O or metal–metal bond. A wider search can still find lower ones. A sputtered or ALD film isn't made so, and its structure may differ.", "known_errors": "Such a form is almost never the stable one, and many sites have none. Of about 2,100, 99% lay over the mean of the two neighbouring charges in HSE06, and a neutral H atom by 1.7 to 3.2 eV. In eight small radicals in r²SCAN, each element's largest principal values were on average within 3% of those of PySCF with all electrons. In another, whose spin lies in a p orbital of O, r²SCAN's isotropic part there was 50% too large, and HSE06's 4%. At a Zn with spin in its d shell, the core's term that is left out can exceed the isotropic coupling. In six defects' cells in r²SCAN, four k-points moved the largest isotropic coupling by at most 3%, though in three the gap closed, so a larger cell, which wasn't tried, might not hold the electron so. LAK's and HSE06's values are at r²SCAN's structure, and would differ at their own. No second code has repeated a film.", "lab_check": "Against the largest principal values at ten nuclei, of interstitial Zn in ZnSe, H in CaF₂, muonium in MgO and the radicals ZnH, GaO and InO, HSE06's median miss was 5%, with eight within 30%, which passes our bars of 15% and three quarters. r²SCAN's was 5%, and LAK's 6%. But the only Ga and In among them, in GaO and InO, were 46 and 68% too small in HSE06, 30 and 44% in r²SCAN, and 10 and 12% in LAK. We found no measured coupling of a vacancy, or in a film.", "series": "Hyperfine couplings: oxygen vacancies in amorphous In–Ga–Zn oxide (In:Ga:Zn = 1:1:4)", "cell": {"name": "cell 4, site 125", "atoms_with_no_defect": "In12 Ga12 Zn48 O84", "side_Å": 12.52, "film's_density_g/cm³": 5.7}, "charge": "+1", "metals_about_the_vacant_site_in_the_perfect_film": "InZn3", "atoms_within_4_Å_of_the_defect_or_described_below,_by_their_numbers_in_this_cell,_xyz_in_Å": "the vacant site: 0.00 0.00 0.00; Zn 65: -0.13 -1.68 0.01; Zn 44: 0.11 0.50 -1.88; In 5: 0.63 0.75 1.91; Zn 25: -2.21 1.10 0.33; O 105: -1.47 1.55 -1.41; O 131: 1.76 1.98 0.75; O 122: -1.30 1.53 1.99; O 93: -1.58 -1.99 -1.29; O 94: 1.80 -2.22 0.30; O 79: 0.71 -1.10 2.74; O 152: -0.78 -3.01 1.26; O 87: 0.15 -0.75 -3.28; O 120: 1.14 2.11 -2.45; Ga 14: -0.86 -2.07 2.82; O 115: -3.60 -0.20 0.06; Zn 69: 3.17 -1.44 -0.97; Ga 15: -3.36 -1.41 -1.22; In 10: 1.50 3.47 -0.78; O 95: -2.40 -1.13 2.94; O 76: 3.67 0.34 -1.52; In 7: 3.86 1.49 0.53", "about_this_form": ["In r²SCAN this form's highest filled level lies over the conduction edge or within 0.6 eV of it, so in a larger cell the band may take its electrons."], "electrons": "one more than O²⁻, OH⁻, H⁻ and H₂ need", "spin's_spread": {"r²SCAN": 0.09, "LAK": 0.084, "HSE06": 0.075}, "atom_with_the_most_spin_in_its_sphere": {"r²SCAN": "Zn 65", "LAK": "Zn 65", "HSE06": "Zn 65"}, "nuclei,_which_are_any_H_and_the_atoms_with_the_most_spin_or_contact_density": [{"nucleus": "⁶⁷Zn of atom 65", "neighbours": "O at 1.93, 1.97 and 2.03 Å; nearest metal Zn at 2.89 Å", "from_the_defect_Å": 1.68, "in_the_perfect_film": "O at 1.88, 1.89, 2.02 and 2.08 Å; nearest metal Ga at 2.89 Å", "moved_from_there_Å": 0.19, "spin_in_s,_p_and_d": {"r²SCAN": "0.051 0.042 0.010", "LAK": "0.054 0.046 0.009", "HSE06": "0.056 0.044 0.010"}, "isotropic_coupling_MHz": {"r²SCAN": 233, "LAK": 234, "HSE06": 246}, "principal_values_MHz": {"r²SCAN": [223, 229, 248], "LAK": [223, 228, 251], "HSE06": [236, 240, 262]}}, {"nucleus": "⁶⁷Zn of atom 44", "neighbours": "O at 1.89, 1.95 and 1.99 Å; nearest metal Zn at 2.89 Å", "from_the_defect_Å": 1.95, "in_the_perfect_film": "O at 1.92, 1.94, 1.99 and 2.03 Å; nearest metal Zn at 2.91 Å", "moved_from_there_Å": 0.07, "spin_in_s,_p_and_d": {"r²SCAN": "0.019 0.024 0.011", "LAK": "0.018 0.025 0.012", "HSE06": "0.021 0.026 0.009"}, "isotropic_coupling_MHz": {"r²SCAN": 86, "LAK": 78, "HSE06": 90}, "principal_values_MHz": {"r²SCAN": [79, 82, 96], "LAK": [71, 74, 90], "HSE06": [83, 86, 101]}}, {"nucleus": "¹⁷O of atom 94", "neighbours_(and_how_many_O_each_metal_has)": "Ga at 1.92 Å (4 O), Zn at 2.02 Å (4 O), Zn at 2.03 Å (3 O), Zn at 2.10 Å (5 O)", "from_the_defect_Å": 2.88, "in_the_perfect_film": "Ga at 1.90 Å (4 O), Zn at 2.01 Å (4 O), Zn at 2.03 Å (5 O), Zn at 2.08 Å (4 O)", "spin_in_s,_p_and_d": {"r²SCAN": "0.006 0.039 0.000", "LAK": "0.006 0.044 0.000", "HSE06": "0.007 0.038 0.000"}, "isotropic_coupling_MHz": {"r²SCAN": -57.9, "LAK": -59.0, "HSE06": -59.1}, "principal_values_MHz": {"r²SCAN": [-50.1, -50.5, -73.3], "LAK": [-50.9, -51.4, -74.8], "HSE06": [-51.2, -51.6, -74.6]}}, {"nucleus": "¹⁷O of atom 93", "neighbours_(and_how_many_O_each_metal_has)": "Ga at 1.87 Å (4 O), Zn at 1.97 Å (3 O), Zn at 2.02 Å (4 O), Zn at 2.10 Å (5 O)", "from_the_defect_Å": 2.85, "in_the_perfect_film": "Ga at 1.87 Å (4 O), Zn at 2.00 Å (4 O), Zn at 2.02 Å (4 O), Zn at 2.06 Å (5 O)", "moved_from_there_Å": 0.1, "spin_in_s,_p_and_d": {"r²SCAN": "0.005 0.041 0.000", "LAK": "0.005 0.043 0.000", "HSE06": "0.005 0.039 0.000"}, "isotropic_coupling_MHz": {"r²SCAN": -43.6, "LAK": -45.3, "HSE06": -44.7}, "principal_values_MHz": {"r²SCAN": [-35.5, -35.6, -59.8], "LAK": [-37.2, -37.3, -61.4], "HSE06": [-36.8, -37.0, -60.4]}}, {"nucleus": "¹¹⁵In of atom 5", "neighbours": "O at 2.03, 2.03, 2.08 and 2.12 Å; nearest metal Zn at 3.13 Å", "from_the_defect_Å": 2.14, "in_the_perfect_film": "O at 2.06, 2.06, 2.12, 2.13 and 2.15 Å; nearest metal Zn at 3.03 Å", "moved_from_there_Å": 0.05, "spin_in_s,_p_and_d": {"r²SCAN": "0.013 0.013 0.009", "LAK": "0.011 0.012 0.010", "HSE06": "0.016 0.015 0.010"}, "isotropic_coupling_MHz": {"r²SCAN": 402, "LAK": 320, "HSE06": 426}, "principal_values_MHz": {"r²SCAN": [377, 382, 446], "LAK": [294, 299, 369], "HSE06": [398, 403, 478]}}, {"nucleus": "¹¹⁵In of atom 7", "neighbours": "O at 2.16, 2.17, 2.20, 2.20, 2.21 and 2.35 Å; nearest metal Ga at 3.01 Å", "from_the_defect_Å": 4.17, "in_the_perfect_film": "O at 2.16, 2.17, 2.19, 2.19, 2.25 and 2.36 Å; nearest metal Ga at 3.01 Å", "moved_from_there_Å": 0.09, "spin_in_s,_p_and_d": {"r²SCAN": "0.001 0.000 0.000", "LAK": "0.001 0.000 0.000", "HSE06": "0.001 0.000 0.000"}, "isotropic_coupling_MHz": {"r²SCAN": 31.3, "LAK": 18.1, "HSE06": 23.5}, "principal_values_MHz": {"r²SCAN": [30.9, 31.1, 31.8], "LAK": [17.8, 17.9, 18.5], "HSE06": [23.0, 23.2, 24.2]}}], "ESR_pattern's_standard_deviation_mT": {"whole": {"r²SCAN": 41.8, "LAK": 33.3, "HSE06": 44.1}, "without_the_nucleus_that_adds_most": {"r²SCAN": 5.7, "LAK": 3.5, "HSE06": 3.9}}, "run_times": ["r²SCAN single point with spin, and hyperfine couplings, in VASP (155 atoms): 1,704 s on 16 vCPUs (AMD EPYC).", "LAK single point with spin, and hyperfine couplings, in VASP (155 atoms): 2,790 s on 16 vCPUs (AMD EPYC).", "HSE06 single point with spin, and hyperfine couplings, in VASP (155 atoms): 10,611 s on 32 vCPUs (AMD EPYC)."]}